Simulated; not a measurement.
{"formula": "Fr3PbHg2F9", "space_group": "P-3m1", "property": "spin–orbit splittings at the band edges", "method": {"name": "r²SCAN with spin–orbit coupling", "program": "dft", "known_error": "In our tests on 11 semiconductors with no atom heavier than tellurium, r²SCAN's split-off energies were typically 5% under the measured ones (in Carrier and Wei, arXiv:cond-mat/0403409), while its gaps are usually too narrow, and its spin splittings have had only one test against measurement (Sakano et al., arXiv:1205.3005)."}, "notes": ["The bands, and so the gap, were made self-consistent with spin–orbit coupling, with no atom moved.", "The crystal has an inversion, which with time reversal keeps every level twofold, so no band's spins are split.", "The remaining notes are on the crystal's structure and ground state.", "Nearly all the compounds of Fr from which the hull is built are copies of like elements' compounds, so a missing competing phase is likelier than usual."], "caution": "The crystal's structure or ground state is in some doubt; see the notes after the results.", "values": {"r²SCAN_gap_without_the_coupling_eV": 1.75, "r²SCAN_gap_with_the_coupling_eV": 1.68, "valence_top_at": "H", "conduction_bottom_at": "A", "valence_spin_splitting_meV": 0, "valence_spin_splitting_coefficient_α_eV_Å": 0, "conduction_spin_splitting_meV": 0, "conduction_spin_splitting_coefficient_α_eV_Å": 0}, "structure": {"cell": {"a": 6.629, "c": 8.129}, "sites": [["Fr", "1a", 0, 0, 0], ["Fr", "2d", "1/3", "2/3", 0.3265], ["Pb", "1b", 0, 0, 0.5], ["Hg", "2d", "1/3", "2/3", 0.839], ["F", "3e", 0.5, 0, 0], ["F", "6i", 0.1708, 0.8292, 0.673]], "relaxed_in": "r²SCAN", "starting_structure": "a guess, made by putting other elements into another crystal's structure, with its cell estimated from like compounds, by learned potentials and a fit to DFT's volumes"}, "ground_state": {"method": "r²SCAN", "program": "dft", "energy_above_hull_meV_per_atom": 0, "magnetic_order": "none"}, "notes_on_the_results": {"notes": ["Without the coupling, neither edge is a threefold level that lies clear of the other bands, so no split-off energy is given.", "The remaining notes are on the crystal's structure and ground state.", "Spin–orbit coupling narrows the gap in r²SCAN little, if at all. In our tests on such compounds of Pb, Bi or Po, that gap was typically 20 to 30% narrower than HSE06's, which may itself be too wide."]}, "run_times": {"this_property": ["r²SCAN+SOC single point with band energies (15 atoms, 36 k-points, with a search for the band edges over many further k-points): 5.3 min on 16 vCPUs (Intel Xeon)."]}}